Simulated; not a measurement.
{"material": "amorphous SiO₂/largely crystalline HfO₂ with an oxide layer of 50% Ca and 50% Ce, at 10.9×10¹⁴ cations/cm²", "family": "thinner and thicker dipole layers between amorphous silica and largely crystalline hafnia", "design": {"dopant": "Ca", "codopant": "Ce", "share": 50, "cations": 12}, "added_cations_1e14_per_cm2": {"Ca": 5.44, "Ce": 5.44}, "method": "Learned potentials made this structure. NEP89 quenched the two films, and PET-MAD relaxed them, and then, with every mass set to 25 u, melted the middle of the stack at 5000 K, held it at 3200 K for 4.5 ps, cooled it to 1400 K in 9 ps and then to 100 K, and relaxed it. r²SCAN at 500 eV (PAW, Γ point, dipole correction) then relaxed it for up to 12 steps, towards 0.12 eV/Å. Atoms tagged 0 stayed where the potentials put them, and those tagged 2 moved as one body. The undoped stacks' and crystalline oxides' values were calculated beforehand in the DFT code, with the same PAW files. A threshold shift is the vacuum step of a blank, which is the same stack with a layer of HfO₂, less this stack's. The blank's layer has as many cations as this one. What HSE06 adds to the blank is taken from a blank with eight. No cell was tested for whether bonds still join the silica to the hafnia.", "check_against_measurements": "At this dose the method failed its check. With La, Al and Y, mean shifts from the blank were 0.37 V off, where predicting no shift gives 0.29, though the three came out in the measured order. From the stack with no layer, which wasn't the check's zero, they were 0.20 V off. The measured values were interpolated or scaled from other doses, and the other elements and quantities are unchecked at this one. No measured shift was compared for Ca. No measured shift was compared for Ce.", "limits": "There is no silicon channel, gate metal or fixed charge, and the layer was put at the interface by hand. The potentials have no explicit long-range electrostatics. PET-MAD's energies favour large dipoles more than r²SCAN's do, so it probably exaggerates differences between layers. The slab's free faces can set its gap. The melt's height is fixed by an assumed volume for each oxide, which the added thickness mostly repeats.", "note": "This is one small glass. Its step scatters from glass to glass by 0.6 to 1.2 V, depending on the layer, so only the mean of many is a prediction. A state's shares are as the DFT code divides it among the atoms, and another division would give other shares.", "zero_of_the_shifts": "The blank only adds HfO₂ to HfO₂, which should shift nothing, yet its vacuum step lies 0.41 ± 0.05 V from that of the stack with no layer, for an unknown cause. So the zero of these shifts is unsure by about that much, and those from the blank were mostly more negative than the measured ones.", "threshold_shift_of_all_cells_V": {"mean": -0.842, "standard_error": 0.06, "cells": 122, "mean_from_the_stack_with_no_layer": -0.416}, "r2SCAN": {"vacuum_step_hafnia_less_silica_eV": -1.04, "slab_gap_eV": 1.408, "highest_filled_state_shares": {"O": 0.94, "Si": 0.04, "Hf": 0.0, "Ca": 0.02, "Ce": 0.01}, "lowest_empty_state_shares": {"O": 0.03, "Si": 0.0, "Hf": 0.0, "Ca": 0.0, "Ce": 0.96}, "threshold_shift_V": -1.239, "largest_force_left_eV_per_angstrom": 0.717, "dopants": {"Ca": {"effective_coordination_number": 5.11, "oxygen_bond_angstrom": 2.377, "share_of_its_oxygens_on_Si": 0.62, "share_of_its_oxygens_on_Hf": 0.27}, "Ce": {"effective_coordination_number": 4.65, "oxygen_bond_angstrom": 2.204, "share_of_its_oxygens_on_Si": 0.45, "share_of_its_oxygens_on_Hf": 0.36}}, "Si_O_Si_bridges": 38, "oxygens_on_one_Si": 20, "O_O_bonds": 0}, "structure_from_the_learned_potentials": {"cell_angstrom": [10.5, 10.5, 31.0], "elements": "O O O Si O O Si O O Si Si Si O O Si Si O Si O Si O Si Si Si O O Si O Si O O O Si Si O O Si O O Si O O Si O O O O O O O O O O Si O Si Si O O Si O O O O O O O O Si O O O O Hf Hf O O O O O O O O Hf Hf O O Hf O O O Hf O O O O Hf Hf O O O O Hf O Hf O O O Hf O Hf Hf O O O O O Hf Hf Hf O O O Hf Hf O O Hf O Hf O O O Hf O Hf O O O O Hf O Hf O O O O Ca O O Ca Ce O O Ce O Ca O O Ca Ca Ce O O Ce O O Ce O O O Ca O Ce", "tags": "011011110011110001000010000011011101011110111101000011001110011110001010212112212221211212111111112222111222212212111221122122111222221121122211111111111111111111111111111111", "positions_angstrom": [[9.99, 1.163, 5.691], [6.759, 1.224, 11.045], [8.783, 6.963, 11.714], [6.334, 0.602, 7.481], [10.11, 8.319, 9.677], [10.161, 0.152, 14.766], [5.756, 1.336, 16.401], [3.013, 4.536, 16.425], [8.33, 4.993, 8.183], [7.31, 4.896, 9.447], [0.134, 1.673, 9.555], [4.37, 8.455, 10.243], [7.799, 2.647, 13.972], [0.246, 2.835, 10.644], [10.016, 8.405, 8.071], [2.273, 7.023, 7.301], [2.165, 5.665, 6.403], [9.631, 9.247, 15.299], [5.89, 4.426, 8.767], [10.462, 2.546, 6.48], [2.137, 4.033, 8.472], [7.879, 7.685, 6.257], [3.471, 5.99, 12.092], [8.198, 4.75, 6.566], [9.816, 9.944, 7.57], [5.176, 10.099, 6.929], [4.969, 8.501, 7.151], [7.59, 0.715, 6.462], [5.304, 0.548, 11.457], [6.789, 6.114, 10.402], [8.616, 7.689, 7.695], [1.694, 2.762, 17.915], [9.966, 4.219, 10.982], [1.563, 4.14, 17.009], [2.608, 6.528, 8.826], [8.379, 4.101, 10.454], [9.007, 10.452, 6.246], [2.521, 4.007, 19.954], [2.74, 5.023, 10.985], [9.442, 8.386, 11.163], [2.984, 9.297, 10.154], [3.49, 7.952, 6.706], [7.236, 6.411, 11.968], [10.123, 4.43, 12.558], [2.126, 0.388, 12.205], [8.185, 9.452, 11.083], [8.546, 9.016, 5.494], [9.236, 0.948, 9.921], [6.987, 0.029, 8.846], [0.841, 7.789, 7.35], [8.214, 6.169, 5.724], [1.482, 3.083, 6.119], [9.381, 9.145, 16.95], [7.822, 0.286, 10.213], [6.249, 7.796, 6.413], [5.566, 3.624, 7.368], [1.932, 5.215, 9.601], [8.23, 8.586, 14.766], [4.048, 1.162, 10.634], [2.477, 4.132, 6.887], [10.492, 2.224, 8.063], [7.189, 5.094, 12.882], [5.372, 9.45, 11.108], [1.48, 0.797, 9.631], [0.062, 8.59, 12.26], [5.664, 2.043, 7.681], [4.088, 3.887, 6.74], [4.992, 8.235, 8.74], [2.597, 0.31, 10.708], [6.736, 4.058, 6.32], [0.35, 5.316, 10.051], [9.41, 3.754, 6.136], [3.596, 0.432, 23.492], [9.153, 0.484, 21.362], [2.184, 5.688, 23.977], [5.229, 3.891, 19.708], [2.441, 9.213, 21.8], [8.805, 2.19, 25.457], [8.807, 9.186, 25.458], [2.51, 7.395, 19.87], [1.069, 0.439, 23.692], [6.32, 3.94, 23.692], [0.747, 9.189, 25.504], [6.442, 5.68, 20.017], [10.1, 0.438, 25.084], [0.001, 0.5, 19.722], [7.771, 7.463, 19.795], [2.185, 9.188, 23.978], [1.727, 9.246, 18.094], [8.806, 5.69, 25.459], [5.002, 2.192, 21.583], [9.088, 3.921, 21.373], [7.703, 2.198, 21.794], [8.895, 2.572, 16.938], [10.266, 2.218, 21.555], [9.234, 6.4, 16.914], [3.858, 7.408, 21.365], [6.403, 2.122, 20.069], [8.848, 7.433, 23.5], [3.555, 9.186, 25.45], [8.848, 0.434, 23.501], [0.746, 2.189, 25.505], [1.236, 9.302, 20.113], [4.962, 9.138, 21.65], [1.234, 5.69, 20.155], [6.321, 0.441, 23.692], [3.595, 3.936, 23.494], [1.067, 3.938, 23.689], [4.848, 7.438, 25.079], [10.227, 5.72, 21.54], [7.436, 9.19, 23.985], [2.183, 2.19, 23.977], [7.778, 0.449, 19.87], [5.994, 2.189, 25.506], [5.212, 7.458, 19.719], [6.232, 1.886, 17.908], [5.342, 2.685, 15.593], [4.848, 0.438, 25.078], [10.1, 3.938, 25.083], [1.245, 2.222, 20.011], [2.45, 2.204, 21.808], [1.07, 7.438, 23.691], [6.321, 7.44, 23.694], [3.884, 3.936, 21.403], [4.848, 3.938, 25.078], [5.995, 5.688, 25.506], [7.689, 5.673, 21.74], [6.426, 9.177, 20.196], [10.218, 9.202, 21.536], [7.435, 2.19, 23.984], [3.553, 2.187, 25.448], [3.555, 5.69, 25.449], [0.748, 5.687, 25.504], [10.1, 7.438, 25.083], [2.456, 5.706, 21.859], [9.112, 7.463, 21.321], [3.597, 7.434, 23.493], [4.99, 5.678, 21.525], [2.895, 7.644, 16.479], [8.845, 3.937, 23.501], [7.436, 5.689, 23.986], [5.995, 9.191, 25.505], [3.851, 0.442, 21.404], [0.033, 7.495, 19.642], [6.857, 5.654, 17.95], [7.716, 9.165, 21.826], [5.229, 0.373, 19.875], [3.825, 6.134, 15.04], [4.367, 0.452, 16.685], [1.106, 5.423, 18.02], [4.115, 3.155, 17.759], [7.429, 7.571, 17.114], [4.194, 7.137, 11.155], [0.32, 8.103, 15.085], [6.121, 3.276, 13.444], [7.78, 3.867, 19.786], [0.121, 6.463, 13.283], [5.332, 0.704, 13.071], [5.494, 8.04, 15.708], [9.943, 2.514, 14.509], [8.332, 0.528, 17.647], [9.025, 4.328, 17.711], [6.846, 0.348, 15.73], [2.533, 0.528, 19.883], [0.743, 7.569, 17.259], [2.472, 6.739, 13.17], [4.427, 5.056, 13.028], [4.04, 9.016, 17.536], [6.443, 9.194, 18.094], [6.448, 7.587, 12.781], [10.405, 3.94, 19.738], [1.57, 9.404, 13.572], [0.359, 4.097, 15.935], [6.304, 9.266, 14.039]]}, "structure_after_r2SCAN": {"cell_angstrom": [10.5, 10.5, 31.0], "elements": "O O O Si O O Si O O Si Si Si O O Si Si O Si O Si O Si Si Si O O Si O Si O O O Si Si O O Si O O Si O O Si O O O O O O O O O O Si O Si Si O O Si O O O O O O O O Si O O O O Hf Hf O O O O O O O O Hf Hf O O Hf O O O Hf O O O O Hf Hf O O O O Hf O Hf O O O Hf O Hf Hf O O O O O Hf Hf Hf O O O Hf Hf O O Hf O Hf O O O Hf O Hf O O O O Hf O Hf O O O O Ca O O Ca Ce O O Ce O Ca O O Ca Ca Ce O O Ce O O Ce O O O Ca O Ce", "tags": "011011110011110001000010000011011101011110111101000011001110011110001010212112212221211212111111112222111222212212111221122122111222221121122211111111111111111111111111111111", "positions_angstrom": [[9.99, 1.163, 5.691], [6.756, 1.256, 10.978], [8.83, 7.037, 11.678], [6.334, 0.602, 7.481], [10.111, 8.365, 9.662], [10.364, 0.571, 14.573], [6.262, 1.601, 15.945], [3.571, 4.777, 15.928], [8.33, 4.993, 8.183], [7.31, 4.896, 9.447], [0.142, 1.688, 9.548], [4.388, 8.464, 10.221], [8.149, 2.399, 13.166], [0.25, 2.85, 10.644], [10.016, 8.405, 8.071], [2.273, 7.023, 7.301], [2.165, 5.665, 6.403], [10.079, 9.58, 14.894], [5.89, 4.426, 8.767], [10.462, 2.546, 6.48], [2.137, 4.033, 8.472], [7.879, 7.685, 6.257], [3.591, 5.888, 11.95], [8.198, 4.75, 6.566], [9.816, 9.944, 7.57], [5.176, 10.099, 6.929], [4.969, 8.501, 7.151], [7.59, 0.715, 6.462], [5.275, 0.594, 11.331], [6.815, 6.068, 10.464], [8.616, 7.689, 7.695], [2.038, 3.089, 17.263], [9.983, 4.267, 10.913], [2.056, 4.476, 16.367], [2.608, 6.528, 8.826], [8.37, 4.082, 10.46], [9.007, 10.452, 6.246], [3.037, 4.338, 19.288], [2.751, 4.956, 10.917], [9.529, 8.423, 11.168], [2.979, 9.292, 10.267], [3.49, 7.952, 6.706], [7.317, 6.48, 11.995], [10.21, 4.562, 12.454], [2.232, 0.517, 12.162], [8.249, 9.531, 11.165], [8.546, 9.016, 5.494], [9.249, 0.962, 9.898], [6.987, 0.029, 8.846], [0.841, 7.789, 7.35], [8.214, 6.169, 5.724], [1.482, 3.083, 6.119], [9.865, 9.391, 16.553], [7.845, 0.306, 10.193], [6.249, 7.796, 6.413], [5.566, 3.624, 7.368], [1.922, 5.218, 9.566], [8.709, 8.86, 14.345], [4.076, 1.184, 10.422], [2.477, 4.132, 6.887], [10.492, 2.224, 8.063], [7.415, 5.283, 13.064], [5.402, 9.486, 11.037], [1.476, 0.789, 9.581], [0.225, 8.597, 12.167], [5.664, 2.043, 7.681], [4.088, 3.887, 6.74], [4.992, 8.235, 8.74], [2.619, 0.384, 10.65], [6.736, 4.058, 6.32], [0.332, 5.327, 9.941], [9.41, 3.754, 6.136], [4.128, 0.804, 22.847], [9.673, 0.845, 20.732], [2.716, 6.061, 23.332], [5.738, 4.226, 19.073], [2.97, 9.581, 21.14], [9.337, 2.562, 24.812], [9.339, 9.558, 24.813], [3.012, 7.754, 19.207], [1.601, 0.812, 23.047], [6.852, 4.313, 23.047], [1.279, 9.562, 24.859], [6.96, 6.009, 19.39], [10.632, 0.811, 24.439], [0.493, 0.873, 19.053], [8.276, 7.805, 19.165], [2.717, 9.561, 23.332], [2.296, 9.621, 17.478], [9.338, 6.063, 24.814], [5.526, 2.565, 20.975], [9.604, 4.296, 20.75], [8.24, 2.569, 21.161], [9.353, 3.014, 16.193], [10.789, 2.579, 20.922], [9.766, 6.675, 16.147], [4.373, 7.78, 20.709], [6.936, 2.488, 19.468], [9.38, 7.806, 22.854], [4.087, 9.559, 24.805], [9.38, 0.807, 22.856], [1.278, 2.562, 24.86], [1.759, 9.696, 19.478], [5.484, 9.496, 21.017], [1.757, 6.033, 19.539], [6.853, 0.814, 23.046], [4.127, 4.308, 22.849], [1.599, 4.311, 23.044], [5.38, 7.811, 24.434], [10.758, 6.094, 20.924], [7.968, 9.562, 23.34], [2.715, 2.562, 23.331], [8.309, 0.808, 19.25], [6.526, 2.562, 24.86], [5.704, 7.853, 19.042], [6.856, 2.21, 17.354], [5.842, 2.929, 15.107], [5.38, 0.81, 24.432], [10.632, 4.311, 24.438], [1.728, 2.591, 19.388], [2.974, 2.586, 21.169], [1.602, 7.81, 23.046], [6.853, 7.813, 23.048], [4.4, 4.292, 20.757], [5.38, 4.311, 24.433], [6.527, 6.061, 24.861], [8.216, 6.036, 21.101], [6.956, 9.564, 19.59], [10.752, 9.568, 20.885], [7.967, 2.562, 23.338], [4.085, 2.559, 24.802], [4.087, 6.062, 24.804], [1.28, 6.06, 24.858], [10.632, 7.81, 24.438], [2.99, 6.062, 21.202], [9.638, 7.826, 20.685], [4.129, 7.807, 22.847], [5.509, 6.052, 20.859], [3.444, 7.882, 15.965], [9.377, 4.31, 22.856], [7.968, 6.062, 23.34], [6.527, 9.564, 24.86], [4.368, 0.823, 20.771], [0.539, 7.838, 19.002], [7.409, 5.982, 17.335], [8.262, 9.531, 21.191], [5.746, 0.75, 19.27], [4.584, 6.33, 14.665], [4.853, 0.815, 16.309], [1.608, 5.741, 17.401], [4.472, 3.256, 17.231], [7.976, 7.934, 16.609], [4.223, 7.122, 11.058], [0.834, 8.541, 14.674], [6.486, 3.295, 12.983], [8.295, 4.243, 19.165], [0.228, 6.411, 13.514], [5.288, 0.743, 12.935], [5.995, 8.372, 15.358], [10.311, 2.733, 13.94], [9.022, 0.949, 17.033], [9.544, 4.712, 17.084], [7.282, 0.582, 15.219], [3.04, 0.922, 19.252], [1.328, 7.89, 16.734], [2.666, 6.615, 13.078], [4.71, 5.016, 12.713], [4.59, 9.281, 17.028], [6.972, 9.584, 17.522], [6.46, 7.654, 12.716], [10.905, 4.324, 19.127], [2.21, 9.008, 12.936], [0.904, 4.547, 15.235], [6.759, 9.574, 13.628]]}, "run_times": ["melt and quench of 2 cells with the learned potential PET-MAD, 64 runs (174 atoms): 2,897 to 6,172 s each on 4 vCPUs (AMD EPYC, Intel Xeon).", "r²SCAN relaxation, 128 runs (174 atoms): 492 to 6,508 s each on 16 vCPUs (AMD EPYC, Intel Xeon).", "HSE06 single point, 3 runs (174 atoms): 1,021 to 1,399 s each on 16 vCPUs (Intel Xeon)."]}